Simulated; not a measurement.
{"formula": "Sr2Pd4Sn3Bi", "space_group": "P-4m2", "property": "Mössbauer parameters", "of": {"nucleus": "119Sn"}, "method": {"name": "r²SCAN", "program": "dft", "known_error": "In our tests its isomer shifts missed 27 measured ones by 0.12 mm/s on average, and its splittings were typically a quarter off, and too large for tin(II)."}, "notes": ["The parameters are for atoms at rest. Velocities are for the γ ray of 23.87 keV. The splitting has the sign of eQVzz, for the excited level's tabulated quadrupole moment Q of −132 mb (Stone, IAEA, INDC(NDS)-0833, 2021). A site's number counts its element's sites in the structure's order.", "The isomer shift is against CaSnO₃ or SnO₂, from the density at the nucleus by a straight line that is fitted to the measured shifts of 27 sites. How well it ranks similar crystals hasn't been tested.", "Spin–orbit coupling is left out, which can move the gradients at and beside Sn and Bi. In our tests it moved some heavy elements' by next to nothing, and Bi's in Bi₂Se₃ by over half."], "structure": {"cell": {"a": 4.738, "c": 10.67}, "sites": [["Sr", "2g", 0, 0.5, 0.2417], ["Pd", "1a", 0, 0, 0], ["Pd", "1b", 0.5, 0.5, 0], ["Pd", "2g", 0, 0.5, 0.6367], ["Sn", "1c", 0.5, 0.5, 0.5], ["Sn", "2g", 0, 0.5, 0.8848], ["Bi", "1d", 0, 0, 0.5]], "relaxed_in": "r²SCAN", "starting_structure": "a calculated one from the Alexandria database"}, "values": {"sites": {"Sn1": {"isomer_shift_mm_per_s": 2.12, "quadrupole_splitting_mm_per_s": 1.27, "Vzz_1e21_V_per_m2": -15.4, "asymmetry": 0, "Vzz_axis": "along c"}, "Sn2": {"isomer_shift_mm_per_s": 1.82, "quadrupole_splitting_mm_per_s": 0.17, "Vzz_1e21_V_per_m2": -2.08, "asymmetry": 0.25, "Vzz_axis": "along c (towards a neighbouring Pd)"}}, "mean_isomer_shift_mm_per_s": 1.92}, "ground_state": {"method": "r²SCAN", "program": "dft", "energy_above_hull_meV_per_atom": 26, "magnetic_order": "none"}, "notes_on_the_results": {"notes": ["By Löwdin's projections, Sn1's valence shell holds 1.47 s and 2.69 p electrons, of which the p orbital along the axis of Vzz holds 1.06 electrons, and the two across it 0.81 each on average; Sn2's valence shell holds 1.37 s and 2.82 p electrons, of which the p orbital along the axis of Vzz holds 0.95 electrons, and the two across it 0.94 each on average. These counts move charge from anions to cations, so they compare only between sites with like neighbours, and to about 0.03 electron. In our tests such counts followed large changes of a gradient, but not always those of about 10%. In a few test crystals an s electron was worth about +3.6 mm/s of shift, and a p electron −0.4."]}, "run_times": {"this_property": ["r²SCAN single point with electric field gradients (10 atoms, 1,620 k-points): 34 s on 16 vCPUs (AMD EPYC).", "r²SCAN single point with electric field gradients (10 atoms, 768 k-points): 61 s on 4 vCPUs (AMD EPYC).", "r²SCAN single point (10 atoms, 384 k-points): 55 s on 4 vCPUs (AMD EPYC).", "Together these used 17 vCPU-minutes."]}}